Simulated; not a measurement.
{"formula": "ScRh2Zn", "space_group": "P4/mmm", "property": "electric field gradients and quadrupole couplings", "method": {"name": "r²SCAN", "program": "dft", "known_error": "In our tests on 74 crystals, 83 quadrupole couplings of various elements lay typically 10% from the measured ones, and within 25% four times in five, though small ones can be far off."}, "notes": ["The gradients are for atoms at rest. Vzz is the tensor's principal value of largest size. A coupling is the size of eQVzz/h, for the isotope's tabulated quadrupole moment Q (Stone, IAEA, INDC(NDS)-0833, 2021)."], "caution": "Some of these results are doubtful; see the notes after them.", "values": {"sites": {"Sc": {"Vzz_1e21_V_per_m2": 0.18, "asymmetry": 0.0, "Vzz_axis": "along c", "isotope": "45Sc", "quadrupole_coupling_size_MHz": 0.961, "highest_NQR_line_MHz": 0.206}, "Rh": {"Vzz_1e21_V_per_m2": -8.06, "asymmetry": 0.5}, "Zn": {"Vzz_1e21_V_per_m2": 0.65, "asymmetry": 0.0, "isotope": "67Zn", "quadrupole_coupling_size_MHz": 1.91, "highest_NQR_line_MHz": 0.573}}}, "structure": {"cell": {"a": 4.276, "c": 3.215}, "sites": [["Sc", "1a", 0, 0, 0], ["Rh", "2e", 0, 0.5, 0.5], ["Zn", "1c", 0.5, 0.5, 0]], "relaxed_in": "r²SCAN", "starting_structure": "a calculated one from the Open Quantum Materials Database"}, "ground_state": {"method": "r²SCAN", "program": "dft", "energy_above_hull_meV_per_atom": 0, "magnetic_order": "none"}, "notes_on_the_results": {"notes": ["At Rh and Zn, a coarser mesh of k-points may change the gradient by up to a quarter, or by 0.04 × 10²¹ V/m² where it is small."]}, "run_times": {"this_property": ["r²SCAN single point with electric field gradients (4 atoms, 16,224 k-points): 17 s on 16 vCPUs (AMD EPYC).", "r²SCAN single point with electric field gradients (4 atoms, 6,656 k-points): 29 s on 4 vCPUs (AMD EPYC).", "Together these used 6.5 vCPU-minutes."]}}